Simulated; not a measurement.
{"formula": "K2S2O7", "space_group": "C2/c", "property": "relaxed structure and formation energy", "method": {"name": "r²SCAN", "program": "dft", "known_error": "On oxides and halides in our tests, it missed measured formation enthalpies by 0.07 eV per atom and volumes by 1% on average. Its competing phases and elements may have used any of our builds. Put on one zero, their energies agreed within 0.13 meV per atom in nine of ten, but about one magnetic run in fifty ended in another state."}, "notes": ["A learned potential took the relaxation's first steps, and DFT finished it. No distortion of lower symmetry was looked for, except any that an order of spins or orbitals brings, so the crystal may be unstable against one.", "The hull is built from a list of measured and predicted phases of these elements, in the same method. Most of those were relaxed by a learned potential and then loosely by DFT, which in a few left the potential's cell as it was.", "A label such as O1 counts that element's sites, in the structure's order.", "The formation energy is relative to bcc K, orthorhombic S₈ and O₂ molecules.", "The gap in r²SCAN is typically 20 to 30% too narrow, by our tests."], "values": {"formation_energy_eV_per_atom": -1.808, "energy_above_hull_meV_per_atom": 0, "cohesive_energy_eV_per_atom": 4.31, "band_gap_eV": 6.28, "gap_is_direct": false, "least_direct_gap_eV": 6.32, "density_g_per_cm3": 2.58, "volume_Å3_per_atom": 14.86, "magnetic_order": "none", "dimensions_of_bonding": 3, "is_polar": false, "nearest_neighbours_Å": {"S–O": 1.44, "K–O": 2.71}, "neighbours": {"K": "9 O at 2.71 to 3.27 Å [1 more O at 3.67 Å]", "S": "4 O (1 at 1.44, 2 at 1.45 and 1 at 1.65 Å)", "O1": "2 S at 1.65 Å (124° apart)", "O2": "1 S at 1.45 Å and 3 K (1 at 2.77, 1 at 2.80 and 1 at 3.07 Å)", "O3": "1 S at 1.45 Å and 3 K (1 at 2.71, 1 at 2.76 and 1 at 2.79 Å)", "O4": "1 S at 1.44 Å and 3 K (1 at 2.82, 1 at 2.99 and 1 at 3.27 Å)"}, "shortest_distances_of_other_pairs_Å": {"K–S": 3.45, "K–K": 3.52}, "lowest_mixture_of_other_formulas": [{"formula": "K2S5O16", "space_group": "Pbcn", "share_of_atoms": 0.523, "formation_energy_eV_per_atom": -1.473, "structure_is_from": "the Materials Project"}, {"formula": "K2SO4", "space_group": "Pnma", "share_of_atoms": 0.477, "formation_energy_eV_per_atom": -2.047, "structure_is_from": "the Materials Project"}], "energy_above_that_mixture_meV_per_atom": -61}, "measured": ["Measured at 485 K: a = 12.454 Å, b = 7.325 Å, c = 7.298 Å and β = 92.65° (Inorganic Chemistry, 2008; COD 4306603). That crystal was hot, and may have another form when cold. The relaxed one has no thermal expansion. The relaxed volume is 1.7% smaller. In the measured cell, the relaxed fractional coordinates put every atom within 0.11 Å of its measured place.", "Measured: density 2.512 g/cm³ (298 K).", "Measured: density 2.512 g/cm³ (monoclinic).", "Measured: formation enthalpy -475.4 kcal/mol, or -1.874 eV/atom.", "Measured: formation enthalpy -475.4 kcal/mol.", "Measured: formation enthalpy -1986.6 kJ/mol (298 K).", "Measured: volume 14.95 Å³/atom (diffraction)."], "structure": {"cell": {"a": 12.313, "b": 7.302, "c": 7.287, "beta": 93.51}, "sites": [["K", "8f", 0.1469, 0.1479, 0.3567], ["S", "8f", 0.1026, 0.3188, 0.8608], ["O", "4e", 0, 0.5757, 0.25], ["O", "8f", 0.0568, 0.2108, 0.0045], ["O", "8f", 0.1525, 0.2056, 0.725], ["O", "8f", 0.1681, 0.473, 0.9238]], "relaxed_in": "r²SCAN", "before_relaxation": {"source": "a calculated one from the Materials Project", "space_group": "C2/c", "cell": {"a": 12.248, "b": 7.272, "c": 7.262, "beta": 93.92}, "sites": [["K", "8f", 0.1469, 0.147, 0.3581], ["S", "8f", 0.1032, 0.3203, 0.8621], ["O", "4e", 0, 0.5742, 0.25], ["O", "8f", 0.0573, 0.2125, 0.0054], ["O", "8f", 0.1528, 0.207, 0.7267], ["O", "8f", 0.1688, 0.4744, 0.9257]]}}, "notes_on_the_results": {"notes": ["Through its 4 O, S shares a corner with 1 S (S–O–S 124°). That count leaves out K.", "No other structure of this formula was found to lie lower.", "The relaxed crystal is itself among the listed phases, one from the Materials Project, and the Materials Project or the COD lists a sample in its space group.", "No moments survive from a start with parallel spins.", "The band gap is indirect, from a point near k = (0.38, 0.44, 0.24) to Γ. The least direct gap lies at Γ. Here k is in the reciprocal axes of the conventional cell."]}, "run_times": {"relaxation_and_ground_state": ["The learned potential PET-MAD, first guess at the structure, which DFT may not use (22 atoms): 17 s on 4 vCPUs (Intel Xeon).", "r²SCAN single point (22 atoms, 36 k-points, spin-polarised): 29 s on 4 vCPUs (AMD EPYC).", "r²SCAN single point (22 atoms, 135 k-points): 7 s on 16 vCPUs (AMD EPYC).", "r²SCAN relaxation (22 atoms, 36 k-points, 7 steps): 14 s on 16 vCPUs (AMD EPYC).", "r²SCAN single point with band energies, 2 runs (22 atoms, 36 k-points): 8 s (bands at 22 k-points) and 11 s (bands at 75 k-points) on 16 vCPUs (AMD EPYC).", "Together these used 14 vCPU-minutes."]}}